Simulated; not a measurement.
{"formula": "Ba2B2O5", "space_group": "P2_1/c", "property": "infrared spectrum", "method": {"name": "r²SCAN, from the harmonic vibrations at Γ and the Born charges", "program": "dft", "known_error": "In our tests of r²SCAN on 200 measured infrared and Raman lines of 41 crystals, half of the frequencies were within 1.6% and nine in ten within 7%, soft ones worst, but no intensity was compared with a measurement."}, "notes": ["By symmetry, the optical modes are 27Ag + 27Bg, seen in Raman spectra alone; and 26Au + 25Bu, seen in infrared spectra alone.", "Only a few kinds of bond are examined in naming a mode's motion, so it may also stretch others.", "The lines are at their harmonic, transverse frequencies. Stability away from Γ wasn't calculated. Intensities are areas, averaged over directions and for a mole of the formula as it's written. A relative one has the largest as 100, and is null where symmetry forbids the line. Brackets give the direction of the field that is absorbed. Only the main shares of the kinetic energy are given.", "The remaining notes are on the crystal's structure and ground state.", "The gap in r²SCAN is typically 20 to 30% too narrow, by our tests."], "caution": "Some of these results are doubtful; see the notes after them.", "structure": {"cell": {"a": 8.467, "b": 5.517, "c": 12.229, "beta": 92.04}, "sites": [["Ba", "4e", 0.1164, 0.0337, 0.3661], ["Ba", "4e", 0.3793, 0.5761, 0.1531], ["B", "4e", 0.1604, 0.0334, 0.079], ["B", "4e", 0.3354, 0.5598, 0.4048], ["O", "4e", 0.1056, 0.6103, 0.6598], ["O", "4e", 0.1483, 0.2222, 0.5731], ["O", "4e", 0.2433, 0.6033, 0.4982], ["O", "4e", 0.3555, 0.1615, 0.8603], ["O", "4e", 0.3904, 0.7329, 0.8586]], "relaxed_in": "r²SCAN", "starting_structure": "a calculated one from the Materials Project"}, "values": {"infrared_active_lines": 51, "strongest_line_cm-1": 1363, "its_intensity_km_per_mol": 1999, "total_intensity_km_per_mol": 6957, "highest_polar_longitudinal_frequency_cm-1": 1471, "lines": [{"frequency_cm-1": 42, "symmetry": "Ag", "relative_intensity": null, "raman_active": true, "kinetic_energy": "Ba 77%, O 20%"}, {"frequency_cm-1": 46, "symmetry": "Bg", "relative_intensity": null, "raman_active": true, "kinetic_energy": "Ba 80%, O 17%"}, {"frequency_cm-1": 54, "symmetry": "Au (∥ b)", "relative_intensity": 0, "raman_active": false, "kinetic_energy": "Ba 75%, O 19%"}, {"frequency_cm-1": 56, "symmetry": "Bg", "relative_intensity": null, "raman_active": true, "kinetic_energy": "Ba 78%, O 18%"}, {"frequency_cm-1": 56, "symmetry": "Bu (⊥ b)", "relative_intensity": 0, "raman_active": false, "kinetic_energy": "Ba 74%, O 20%"}, {"frequency_cm-1": 64, "symmetry": "Ag", "relative_intensity": null, "raman_active": true, "kinetic_energy": "Ba 81%, O 16%"}, {"frequency_cm-1": 72, "symmetry": "Bg", "relative_intensity": null, "raman_active": true, "kinetic_energy": "Ba 83%"}, {"frequency_cm-1": 76, "symmetry": "Au (∥ b)", "relative_intensity": 0, "raman_active": false, "kinetic_energy": "Ba 92%"}, {"frequency_cm-1": 79, "symmetry": "Ag", "relative_intensity": null, "raman_active": true, "kinetic_energy": "Ba 90%"}, {"frequency_cm-1": 82, "symmetry": "Au (∥ b)", "relative_intensity": 0, "raman_active": false, "kinetic_energy": "Ba 84%"}, {"frequency_cm-1": 86, "symmetry": "Au (∥ b)", "relative_intensity": 0, "raman_active": false, "kinetic_energy": "Ba 87%"}, {"frequency_cm-1": 87, "symmetry": "Ag", "relative_intensity": null, "raman_active": true, "kinetic_energy": "Ba 89%"}, {"frequency_cm-1": 88, "symmetry": "Bu (⊥ b)", "relative_intensity": 0, "raman_active": false, "kinetic_energy": "Ba 91%"}, {"frequency_cm-1": 88, "symmetry": "Bg", "relative_intensity": null, "raman_active": true, "kinetic_energy": "Ba 77%, O 20%"}, {"frequency_cm-1": 95, "symmetry": "Bu (⊥ b)", "relative_intensity": 0, "raman_active": false, "kinetic_energy": "Ba 92%"}, {"frequency_cm-1": 98, "symmetry": "Bg", "relative_intensity": null, "raman_active": true, "kinetic_energy": "Ba 83%"}, {"frequency_cm-1": 110, "symmetry": "Ag", "relative_intensity": null, "raman_active": true, "kinetic_energy": "Ba 76%, O 22%"}, {"frequency_cm-1": 120, "symmetry": "Bg", "relative_intensity": null, "raman_active": true, "kinetic_energy": "O 48%, Ba 46%"}, {"frequency_cm-1": 127, "symmetry": "Ag", "relative_intensity": null, "raman_active": true, "kinetic_energy": "Ba 66%, O 29%"}, {"frequency_cm-1": 131, "symmetry": "Au (∥ b)", "relative_intensity": 0, "raman_active": false, "kinetic_energy": "O 53%, Ba 39%"}, {"frequency_cm-1": 138, "symmetry": "Bu (⊥ b)", "relative_intensity": 0, "raman_active": false, "kinetic_energy": "Ba 88%"}, {"frequency_cm-1": 139, "symmetry": "Ag", "relative_intensity": null, "raman_active": true, "kinetic_energy": "O 50%, Ba 45%"}, {"frequency_cm-1": 140, "symmetry": "Bu (⊥ b)", "relative_intensity": 10, "raman_active": false, "kinetic_energy": "O 63%, Ba 24%"}, {"frequency_cm-1": 143, "symmetry": "Bg", "relative_intensity": null, "raman_active": true, "kinetic_energy": "O 58%, Ba 36%"}, {"frequency_cm-1": 144, "symmetry": "Au (∥ b)", "relative_intensity": 3, "raman_active": false, "kinetic_energy": "O 74%, Ba 19%"}, {"frequency_cm-1": 149, "symmetry": "Ag", "relative_intensity": null, "raman_active": true, "kinetic_energy": "O 67%, Ba 23%"}, {"frequency_cm-1": 151, "symmetry": "Bu (⊥ b)", "relative_intensity": 6, "raman_active": false, "kinetic_energy": "O 77%"}, {"frequency_cm-1": 154, "symmetry": "Au (∥ b)", "relative_intensity": 3, "raman_active": false, "kinetic_energy": "O 51%, Ba 39%"}, {"frequency_cm-1": 155, "symmetry": "Ag", "relative_intensity": null, "raman_active": true, "kinetic_energy": "O 80%"}, {"frequency_cm-1": 156, "symmetry": "Bg", "relative_intensity": null, "raman_active": true, "kinetic_energy": "O 72%, Ba 21%"}, {"frequency_cm-1": 159, "symmetry": "Au (∥ b)", "relative_intensity": 2, "raman_active": false, "kinetic_energy": "O 50%, Ba 46%"}, {"frequency_cm-1": 159, "symmetry": "Bu (⊥ b)", "relative_intensity": 8, "raman_active": false, "kinetic_energy": "O 63%, Ba 26%"}, {"frequency_cm-1": 164, "symmetry": "Bg", "relative_intensity": null, "raman_active": true, "kinetic_energy": "O 79%"}, {"frequency_cm-1": 164, "symmetry": "Ag", "relative_intensity": null, "raman_active": true, "kinetic_energy": "O 84%", "motion": "bends B₂O₅ groups"}, {"frequency_cm-1": 171, "symmetry": "Bg", "relative_intensity": null, "raman_active": true, "kinetic_energy": "O 63%, Ba 26%"}, {"frequency_cm-1": 181, "symmetry": "Bu (⊥ b)", "relative_intensity": 4, "raman_active": false, "kinetic_energy": "O 91%"}, {"frequency_cm-1": 182, "symmetry": "Ag", "relative_intensity": null, "raman_active": true, "kinetic_energy": "O 81%", "motion": "shifts B₂O₅ groups"}, {"frequency_cm-1": 182, "symmetry": "Bg", "relative_intensity": null, "raman_active": true, "kinetic_energy": "O 71%, Ba 20%"}, {"frequency_cm-1": 191, "symmetry": "Bu (⊥ b)", "relative_intensity": 0, "raman_active": false, "kinetic_energy": "O 72%, Ba 19%"}, {"frequency_cm-1": 191, "symmetry": "Au (∥ b)", "relative_intensity": 0, "raman_active": false, "kinetic_energy": "O 89%", "motion": "turns B₂O₅ groups"}, {"frequency_cm-1": 191, "symmetry": "Ag", "relative_intensity": null, "raman_active": true, "kinetic_energy": "O 86%", "motion": "turns B₂O₅ groups"}, {"frequency_cm-1": 194, "symmetry": "Au (∥ b)", "relative_intensity": 12, "raman_active": false, "kinetic_energy": "O 72%, Ba 16%"}, {"frequency_cm-1": 199, "symmetry": "Au (∥ b)", "relative_intensity": 0, "raman_active": false, "kinetic_energy": "O 82%"}, {"frequency_cm-1": 203, "symmetry": "Bg", "relative_intensity": null, "raman_active": true, "kinetic_energy": "O 90%"}, {"frequency_cm-1": 205, "symmetry": "Ag", "relative_intensity": null, "raman_active": true, "kinetic_energy": "O 89%"}, {"frequency_cm-1": 206, "symmetry": "Bu (⊥ b)", "relative_intensity": 8, "raman_active": false, "kinetic_energy": "O 88%"}, {"frequency_cm-1": 206, "symmetry": "Bg", "relative_intensity": null, "raman_active": true, "kinetic_energy": "O 83%", "motion": "turns B₂O₅ groups"}, {"frequency_cm-1": 211, "symmetry": "Au (∥ b)", "relative_intensity": 0, "raman_active": false, "kinetic_energy": "O 91%"}, {"frequency_cm-1": 212, "symmetry": "Bu (⊥ b)", "relative_intensity": 2, "raman_active": false, "kinetic_energy": "O 89%", "motion": "bends B₂O₅ groups"}, {"frequency_cm-1": 212, "symmetry": "Ag", "relative_intensity": null, "raman_active": true, "kinetic_energy": "O 86%", "motion": "bends B₂O₅ groups"}, {"frequency_cm-1": 226, "symmetry": "Au (∥ b)", "relative_intensity": 0, "raman_active": false, "kinetic_energy": "O 87%"}, {"frequency_cm-1": 231, "symmetry": "Bg", "relative_intensity": null, "raman_active": true, "kinetic_energy": "O 81%"}, {"frequency_cm-1": 236, "symmetry": "Bu (⊥ b)", "relative_intensity": 0, "raman_active": false, "kinetic_energy": "O 96%", "motion": "bends B₂O₅ groups"}, {"frequency_cm-1": 244, "symmetry": "Au (∥ b)", "relative_intensity": 0, "raman_active": false, "kinetic_energy": "O 87%"}, {"frequency_cm-1": 253, "symmetry": "Ag", "relative_intensity": null, "raman_active": true, "kinetic_energy": "O 81%, B 15%", "motion": "shifts B₂O₅ groups"}, {"frequency_cm-1": 275, "symmetry": "Bg", "relative_intensity": null, "raman_active": true, "kinetic_energy": "O 81%, B 16%", "motion": "shifts B₂O₅ groups"}, {"frequency_cm-1": 281, "symmetry": "Bu (⊥ b)", "relative_intensity": 0, "raman_active": false, "kinetic_energy": "O 85%", "motion": "turns B₂O₅ groups"}, {"frequency_cm-1": 414, "symmetry": "Bu (⊥ b)", "relative_intensity": 0, "raman_active": false, "kinetic_energy": "O 91%", "motion": "bends B₂O₅ groups"}, {"frequency_cm-1": 415, "symmetry": "Ag", "relative_intensity": null, "raman_active": true, "kinetic_energy": "O 92%", "motion": "bends B₂O₅ groups"}, {"frequency_cm-1": 431, "symmetry": "Bg", "relative_intensity": null, "raman_active": true, "kinetic_energy": "O 88%", "motion": "bends B₂O₅ groups"}, {"frequency_cm-1": 432, "symmetry": "Au (∥ b)", "relative_intensity": 0, "raman_active": false, "kinetic_energy": "O 88%", "motion": "bends B₂O₅ groups"}, {"frequency_cm-1": 439, "symmetry": "Ag", "relative_intensity": null, "raman_active": true, "kinetic_energy": "O 85%", "motion": "bends B₂O₅ groups"}, {"frequency_cm-1": 444, "symmetry": "Au (∥ b)", "relative_intensity": 0, "raman_active": false, "kinetic_energy": "O 87%", "motion": "bends B₂O₅ groups"}, {"frequency_cm-1": 444, "symmetry": "Bu (⊥ b)", "relative_intensity": 0, "raman_active": false, "kinetic_energy": "O 85%", "motion": "bends B₂O₅ groups"}, {"frequency_cm-1": 451, "symmetry": "Bg", "relative_intensity": null, "raman_active": true, "kinetic_energy": "O 86%", "motion": "bends B₂O₅ groups"}, {"frequency_cm-1": 607, "symmetry": "Bg", "relative_intensity": null, "raman_active": true, "kinetic_energy": "O 80%, B 19%", "motion": "bends B₂O₅ groups"}, {"frequency_cm-1": 608, "symmetry": "Ag", "relative_intensity": null, "raman_active": true, "kinetic_energy": "O 82%, B 18%", "motion": "bends B₂O₅ groups"}, {"frequency_cm-1": 609, "symmetry": "Bu (⊥ b)", "relative_intensity": 10, "raman_active": false, "kinetic_energy": "O 80%, B 20%", "motion": "bends B₂O₅ groups"}, {"frequency_cm-1": 612, "symmetry": "Au (∥ b)", "relative_intensity": 0, "raman_active": false, "kinetic_energy": "O 83%, B 17%", "motion": "bends B₂O₅ groups"}, {"frequency_cm-1": 634, "symmetry": "Bg", "relative_intensity": null, "raman_active": true, "kinetic_energy": "O 91%", "motion": "bends B₂O₅ groups"}, {"frequency_cm-1": 636, "symmetry": "Ag", "relative_intensity": null, "raman_active": true, "kinetic_energy": "O 91%", "motion": "bends B₂O₅ groups"}, {"frequency_cm-1": 638, "symmetry": "Au (∥ b)", "relative_intensity": 0, "raman_active": false, "kinetic_energy": "O 91%", "motion": "bends B₂O₅ groups"}, {"frequency_cm-1": 642, "symmetry": "Bu (⊥ b)", "relative_intensity": 0, "raman_active": false, "kinetic_energy": "O 91%", "motion": "bends B₂O₅ groups"}, {"frequency_cm-1": 725, "symmetry": "Bu (⊥ b)", "relative_intensity": 9, "raman_active": false, "kinetic_energy": "B 79%, O 21%", "motion": "bends B₂O₅ groups"}, {"frequency_cm-1": 726, "symmetry": "Au (∥ b)", "relative_intensity": 0, "raman_active": false, "kinetic_energy": "B 81%, O 19%", "motion": "bends B₂O₅ groups"}, {"frequency_cm-1": 735, "symmetry": "Au (∥ b)", "relative_intensity": 0, "raman_active": false, "kinetic_energy": "B 80%, O 20%", "motion": "bends B₂O₅ groups"}, {"frequency_cm-1": 736, "symmetry": "Bu (⊥ b)", "relative_intensity": 3, "raman_active": false, "kinetic_energy": "B 81%, O 19%", "motion": "bends B₂O₅ groups"}, {"frequency_cm-1": 742, "symmetry": "Ag", "relative_intensity": null, "raman_active": true, "kinetic_energy": "B 85%, O 15%", "motion": "bends B₂O₅ groups"}, {"frequency_cm-1": 742, "symmetry": "Bg", "relative_intensity": null, "raman_active": true, "kinetic_energy": "B 85%, O 15%", "motion": "bends B₂O₅ groups"}, {"frequency_cm-1": 756, "symmetry": "Bg", "relative_intensity": null, "raman_active": true, "kinetic_energy": "B 74%, O 26%", "motion": "bends B₂O₅ groups"}, {"frequency_cm-1": 756, "symmetry": "Ag", "relative_intensity": null, "raman_active": true, "kinetic_energy": "B 75%, O 25%", "motion": "bends B₂O₅ groups"}, {"frequency_cm-1": 773, "symmetry": "Ag", "relative_intensity": null, "raman_active": true, "kinetic_energy": "O 78%, B 22%", "motion": "stretches B–O symmetrically"}, {"frequency_cm-1": 777, "symmetry": "Bu (⊥ b)", "relative_intensity": 0, "raman_active": false, "kinetic_energy": "O 79%, B 21%", "motion": "stretches B–O symmetrically"}, {"frequency_cm-1": 779, "symmetry": "Au (∥ b)", "relative_intensity": 0, "raman_active": false, "kinetic_energy": "O 80%, B 20%", "motion": "stretches B–O symmetrically"}, {"frequency_cm-1": 780, "symmetry": "Bg", "relative_intensity": null, "raman_active": true, "kinetic_energy": "O 79%, B 21%", "motion": "stretches B–O symmetrically"}, {"frequency_cm-1": 1001, "symmetry": "Bg", "relative_intensity": null, "raman_active": true, "kinetic_energy": "O 96%", "motion": "stretches B–O"}, {"frequency_cm-1": 1001, "symmetry": "Au (∥ b)", "relative_intensity": 0, "raman_active": false, "kinetic_energy": "O 98%", "motion": "stretches B–O"}, {"frequency_cm-1": 1001, "symmetry": "Bu (⊥ b)", "relative_intensity": 3, "raman_active": false, "kinetic_energy": "O 97%", "motion": "stretches B–O"}, {"frequency_cm-1": 1002, "symmetry": "Ag", "relative_intensity": null, "raman_active": true, "kinetic_energy": "O 97%", "motion": "stretches B–O"}, {"frequency_cm-1": 1103, "symmetry": "Bg", "relative_intensity": null, "raman_active": true, "kinetic_energy": "B 57%, O 43%", "motion": "stretches B–O"}, {"frequency_cm-1": 1103, "symmetry": "Bu (⊥ b)", "relative_intensity": 99, "raman_active": false, "kinetic_energy": "B 58%, O 42%", "motion": "stretches B–O"}, {"frequency_cm-1": 1111, "symmetry": "Ag", "relative_intensity": null, "raman_active": true, "kinetic_energy": "B 58%, O 42%", "motion": "stretches B–O"}, {"frequency_cm-1": 1168, "symmetry": "Au (∥ b)", "relative_intensity": 14, "raman_active": false, "kinetic_energy": "B 60%, O 39%", "motion": "stretches B–O"}, {"frequency_cm-1": 1217, "symmetry": "Ag", "relative_intensity": null, "raman_active": true, "kinetic_energy": "B 66%, O 34%", "motion": "stretches B–O symmetrically"}, {"frequency_cm-1": 1219, "symmetry": "Bg", "relative_intensity": null, "raman_active": true, "kinetic_energy": "B 66%, O 34%", "motion": "stretches B–O symmetrically"}, {"frequency_cm-1": 1222, "symmetry": "Bu (⊥ b)", "relative_intensity": 8, "raman_active": false, "kinetic_energy": "B 67%, O 32%", "motion": "stretches B–O symmetrically"}, {"frequency_cm-1": 1240, "symmetry": "Au (∥ b)", "relative_intensity": 3, "raman_active": false, "kinetic_energy": "B 67%, O 33%", "motion": "stretches B–O"}, {"frequency_cm-1": 1329, "symmetry": "Ag", "relative_intensity": null, "raman_active": true, "kinetic_energy": "B 74%, O 26%", "motion": "stretches B–O antisymmetrically"}, {"frequency_cm-1": 1338, "symmetry": "Bu (⊥ b)", "relative_intensity": 3, "raman_active": false, "kinetic_energy": "B 74%, O 26%", "motion": "stretches B–O antisymmetrically"}, {"frequency_cm-1": 1341, "symmetry": "Bg", "relative_intensity": null, "raman_active": true, "kinetic_energy": "B 74%, O 26%", "motion": "stretches B–O antisymmetrically"}, {"frequency_cm-1": 1341, "symmetry": "Au (∥ b)", "relative_intensity": 21, "raman_active": false, "kinetic_energy": "B 74%, O 26%", "motion": "stretches B–O antisymmetrically"}, {"frequency_cm-1": 1348, "symmetry": "Ag", "relative_intensity": null, "raman_active": true, "kinetic_energy": "B 75%, O 25%", "motion": "stretches B–O antisymmetrically"}, {"frequency_cm-1": 1354, "symmetry": "Bg", "relative_intensity": null, "raman_active": true, "kinetic_energy": "B 75%, O 25%", "motion": "stretches B–O antisymmetrically"}, {"frequency_cm-1": 1357, "symmetry": "Bu (⊥ b)", "relative_intensity": 9, "raman_active": false, "kinetic_energy": "B 76%, O 24%", "motion": "stretches B–O antisymmetrically"}, {"frequency_cm-1": 1363, "symmetry": "Au (∥ b)", "relative_intensity": 100, "raman_active": false, "kinetic_energy": "B 75%, O 25%", "motion": "stretches B–O antisymmetrically"}]}, "ground_state": {"method": "r²SCAN", "program": "dft", "energy_above_hull_meV_per_atom": 4, "magnetic_order": "none"}, "notes_on_the_results": {"notes": ["The second strongest line, at 1103 cm⁻¹, is 99% as strong as the strongest, so a small error could make them change places.", "The Born charges, as means over directions and each element's atoms, are 2.64 for Ba, 2.07 for B and −1.88 for O. A line's dipole needn't follow from the mean Born charges, since their principal values run from 0.42 to 3.07 for B and from −3.10 to −0.75 for O."]}, "run_times": {"this_property": ["r²SCAN DFPT Γ-point phonons, permittivity and Born charges with their ground state (36 atoms, 18 k-points, further k-points of its own for the field's response): 6 s on one H100 GPU."]}}